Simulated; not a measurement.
{"property": "migration barrier of a dopant or an impurity", "host": "GaN", "host_structure": "wurtzite", "guest": "K", "defect": "interstitial K", "charge": 1, "unpaired_electrons": 0, "choice_of_charge": "Only this charge was tried. It needn't be the stable one at a given Fermi level.", "definition": "The highest point of the lowest path that was found on which the guest can travel without end in at least one direction, counted from the defect's lowest form (a form is a relaxed local minimum), at a fixed charge and spin. As for diffusion in equilibrium, the path needn't pass through that form, though a guest that starts there has to get out of it first. The guest may take a host atom's site while that atom stays beside it (within 3.3 Å for the lowest form, unless the path has a lower one, and about 4.7 Å on the way, or 0.3 Å more in the larger cell). It leaves out the energy to form the defect, and any trapping at others.", "method": "Plane-wave PAW DFT in our DFT code, on the host's r²SCAN lattice, with the supercell fixed and all atoms free. Forms were relaxed from many starts and joined by climbing-image elastic bands, in r²SCAN at 420 eV, in 96 sites with one mean-value k-point. The search then went on from its low forms and hops in 300 sites with one mean-value k-point. In all it took 96 relaxations and 60 bands in r²SCAN. r²SCAN's barrier is from single points on the deciding structures, at 520 eV with 2×2×2 k-points. HSE06's adds to each of those the change from r²SCAN to HSE06 in the 96-site cell, where both relaxed the forms and the bands. HSE06 had no search of its own. The barrier has no spin polarisation. Single points at 420 eV, with the searches' k-points, then tested the lowest form and the highest saddle against r²SCAN's triplet and, if that lay under 2.5 eV above, against a start with opposite spins. Warnings about magnetism can come from those. A charged cell has a uniform background, and no correction, which would nearly cancel in a barrier. There is no zero-point, thermal, spin–orbit or added dispersion term.", "known_errors": "Against measured barriers of interstitials, r²SCAN missed 13 in covalent semiconductors, mostly silicon, by 0.11 eV on average (at worst 0.75 too low); 5 of H, Li and He in TiO₂, SnO₂ and In₂O₃ by 0.42 eV on average (at worst 1.15 too low); and 10 loosely measured ones, most in nitrides, by 0.43 eV on average (at worst 1.15 too low). HSE06 did about as well. None was of a halogen or in HfO₂, ZrO₂ or Al₂O₃, and a measured barrier can include trapping or be along a harder direction. The search can miss a lower form or path. A second one, with other random starts and twice the effort, moved 3 of 97 barriers by over 0.1 eV. VASP, on the same structures, came within 0.02 eV of 18 r²SCAN barriers of closed-shell defects in hosts with a gap, on average, and 0.11 at worst.", "migration_barrier_eV": {"r2SCAN": 0.48, "HSE06": 0.52}, "r2SCAN_barrier_is_for_travel": "within the (0 0 1) plane", "directions": {"about": "These are r²SCAN's as relaxed, and those by extent count from form A. Directions and planes are in the conventional cell, and stand for their equivalents, which together may span more dimensions than one path does. All but the lowest had a lighter search, and so are upper bounds.", "r2SCAN_barriers_by_extent_of_travel_eV": {"within the (0 0 1) plane": 0.48, "in all three dimensions": 1.64}}, "path": {"about": "Structures and energies here are r²SCAN's as relaxed, before the final single points, and energies count from form A. A letter stands for all of a form's copies by symmetry, and a hop may be taken either way. Up to five of the lowest forms are listed, with those on the path. Other atoms than those named may lie well off their sites.", "forms": {"A": {"r2SCAN_energy_eV": 0.0, "is": "K between the sites. Nearest to the guest are 5 N at 2.24 to 2.51 Å and 5 Ga at 2.40 to 2.62 Å."}, "B": {"r2SCAN_energy_eV": 0.35, "is": "K between the sites. Nearest to the guest are 3 N at 2.24 Å, 3 Ga at 2.34 Å, 3 N at 2.46 Å and at least 3 Ga at 2.61 to 2.62 Å."}, "C": {"r2SCAN_energy_eV": 0.97, "is": "K 0.8 Å from a site of Ga, with a displaced Ga atom 2.3 Å from it. Nearest to the guest are 1 N at 2.21 Å, 1 Ga at 2.33 Å and 3 N at 2.49 to 2.58 Å."}}, "hops": [{"hop": 1, "between": ["B", "A"], "largest_moves": "Ga by 1.0 Å, N by 0.9 Å and K by 0.8 Å", "r2SCAN_energies_along_it_eV": [0.35, 0.48, 0.33, 0.12, 0.0], "is_the_highest": true}, {"hop": 2, "between": ["A", "A"], "largest_moves": "K by 1.9 Å", "r2SCAN_energies_along_it_eV": [0.0, 0.09, 0.18, 0.18, 0.11, 0.0]}], "a_sequence_of_hops_that_repeats": [1, 1, 2], "at_the_highest_saddle": "Nearest to the guest are 6 N at 2.21 to 2.56 Å, 3 Ga at 2.37 Å and at least 3 Ga at 2.60 to 2.70 Å."}, "r2SCAN_as_relaxed_by_sites_in_the_supercell_eV": {"96": 0.77, "300": 0.48, "96, for the larger cell's form and saddle": 0.77}, "structures": {"about": "The cells are the host's r²SCAN ones. The atoms are those within 4.5 Å of the guest, in Å from it, as r²SCAN relaxed them. The saddle needn't lie beside the lowest form.", "space_group": "P6_3mc (186)", "conventional_cell_ang": [[3.183, 0.0, 0.0], [-1.591, 2.757, 0.0], [0.0, 0.0, 5.183]], "supercell_ang": [[0.0, 0.0, 15.55], [15.915, 0.0, 0.0], [-7.957, 13.783, 0.0]], "lowest_form": ["K 0.00 0.00 0.00", "N 0.95 -0.55 1.96", "Ga 0.99 -0.57 -2.10", "N -0.72 -1.50 -1.78", "N 0.94 1.37 -1.78", "N -0.61 2.22 1.01", "N -2.23 -0.58 1.01", "Ga -0.72 -1.58 1.93", "Ga 1.00 1.41 1.93", "Ga -0.67 2.33 -1.02", "Ga -2.35 -0.59 -1.02", "N -2.23 1.29 -1.59", "Ga -2.24 1.29 1.67", "N 2.58 -1.49 -1.70", "Ga 2.57 -1.49 1.79", "Ga 2.52 2.21 -0.96", "Ga -0.65 -3.29 -0.96", "N -0.65 -3.28 1.01", "N 2.52 2.20 1.01", "Ga -0.80 -1.56 -3.73", "Ga 0.95 1.48 -3.73", "N 0.95 1.42 3.82", "N -0.75 -1.54 3.82", "Ga 0.97 -0.56 4.09", "Ga 4.11 -0.53 -0.94", "Ga 2.52 -3.29 -0.94", "N 2.53 -3.28 1.01", "N 4.10 -0.55 1.01", "N 0.95 -0.55 -4.12", "Ga -2.26 1.30 -3.56", "Ga -3.85 -1.46 1.65", "Ga -0.66 4.06 1.65", "N -2.23 1.29 3.62", "N -0.66 4.12 -1.62", "N -3.90 -1.49 -1.62"], "highest_saddle": ["K 0.00 0.00 0.00", "N 0.00 -1.80 1.28", "N -1.68 1.11 1.07", "N 1.68 1.11 1.07", "Ga 0.00 -1.86 -1.47", "Ga -1.77 1.21 -1.03", "Ga 1.77 1.21 -1.02", "N -1.64 -0.76 -1.65", "N 1.64 -0.76 -1.65", "N 0.00 2.01 -1.58", "Ga 1.66 -0.84 1.81", "Ga -1.66 -0.84 1.81", "Ga 0.00 2.06 1.74", "Ga -3.19 -1.70 -0.92", "Ga 3.19 -1.70 -0.92", "N 3.20 -1.70 1.04", "N -3.20 -1.70 1.04", "Ga 0.00 3.85 -0.92", "N 0.00 3.85 1.03", "Ga 0.00 -3.60 1.74", "Ga 1.65 -0.75 -3.60", "Ga -1.65 -0.75 -3.60", "N 0.00 -3.68 -1.65", "Ga 0.00 2.01 -3.54", "N -1.61 -0.77 3.72", "N 1.61 -0.77 3.72", "N 0.00 1.99 3.66", "Ga -3.23 2.02 1.71", "Ga 3.23 2.02 1.71", "N -3.30 2.06 -1.62", "N 3.30 2.06 -1.62", "N 0.00 -1.71 -4.11"]}, "warnings_in_any_run_including_those_set_aside": {"cutoff_below_recommended": "The cutoff of 420 eV is below the recommended 500 eV.", "neb_end_point": "The first end point is at least 0.659 eV higher than another geometry on the same side of the energy maximum, so the barrier from this end point is underestimated.", "lost_moment": "An atom or the cell lost its initial magnetic moment."}, "run_times": ["a first look at one charge, with several r²SCAN relaxations side by side, in our DFT code (97 atoms): 196 s on 16 vCPUs (AMD EPYC).", "a stretch of the search, which is many r²SCAN relaxations and elastic bands, in our DFT code, 4 runs (97 to 301 atoms): 428 to 6,186 s each on 16 vCPUs (AMD EPYC).", "r²SCAN single point, in our DFT code, 2 runs (97 atoms): 19 to 26 s each on 16 vCPUs (AMD EPYC).", "r²SCAN single point, at the higher cutoff and on the finer mesh, in our DFT code, 2 runs (301 atoms): 365 to 455 s each on 16 vCPUs (AMD EPYC).", "relaxations in r²SCAN and then in HSE06, in our DFT code (97 atoms): 115 s on 16 vCPUs (AMD EPYC).", "elastic bands in r²SCAN and then in HSE06, with their ends' relaxations, in our DFT code (97 atoms): 305 s on 16 vCPUs (AMD EPYC).", "HSE06 single point, in our DFT code (97 atoms): 61 s on 16 vCPUs (AMD EPYC).", "r²SCAN single points that test a closed shell against spin-polarised states, in our DFT code, 3 runs (97 to 301 atoms): 60 to 646 s each on 16 vCPUs (AMD EPYC)."]}